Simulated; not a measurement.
{"formula": "Ba2CaMnO6", "space_group": "C2/c", "property": "band gap", "method": {"name": "HSE06, without phonons or spin–orbit coupling", "program": "dft", "known_error": "In our tests on 44 magnetic insulators of 3d metals, HSE06 missed the measured gap, mostly an edge of absorption, by 0.7 eV on average, and was usually too wide."}, "notes": ["The least direct gap is taken within one spin.", "HSE06 can hold up moments and open a false gap in a compound that is really a metal, as many with one d electron or a mixed valence are.", "Coordinates of k are in the reciprocal axes of the conventional cell.", "The remaining notes are on the crystal's structure and ground state.", "r²SCAN+U can choose the wrong magnetic order, or give one to a crystal that really has none."], "caution": "Some of these results are doubtful; see the notes after them.", "structure": {"cell": {"a": 10.133, "b": 5.974, "c": 10.146, "beta": 110.92}, "sites": [["Ba", "8f", 0.1259, 0.2438, 0.6249], ["Ca", "4c", 0.25, 0.25, 0], ["Mn", "4e", 0, 0.2418, 0.25], ["O", "8f", 0.1008, 0.4932, 0.3511], ["O", "8f", 0.1131, 0.2359, 0.1358], ["O", "8f", 0.1211, 0.0327, 0.3693]], "relaxed_in": "r²SCAN+U (U = 1.7 eV on Mn)", "starting_structure": "a calculated one from the Open Quantum Materials Database"}, "values": {"band_gap_eV": 0.07, "gap_type": "indirect", "valence_top_at": "Γ", "conduction_bottom_at": "zone-boundary point k = (1, 0, 0)", "least_direct_gap_eV": 0.44, "least_direct_gap_at": "zone-boundary point k = (1, 0, 0)", "sizes_of_the_largest_moments_within_atomic_spheres_μB": {"Mn": 2.46, "O": 0.47}}, "ground_state": {"method": "r²SCAN+U", "program": "dft", "energy_above_hull_meV_per_atom": 124, "band_gap_eV": 0.0, "magnetic_order": "ferromagnetic"}, "notes_on_the_results": {"notes": ["Both edges belong to the minority spin.", "HSE06's state is the lower of two that were found with the d or f orbitals filled differently, by 17 meV per atom.", "The remaining notes are on the crystal's structure and ground state.", "The crystal's relaxation began in space group I4/m with 10 atoms in the primitive cell, and didn't keep that symmetry.", "The crystal comes out as a metal with its U, which suits insulators: a U favours moments, and an order of charges or orbitals that would open a gap can be missed."]}, "run_times": {"this_property": ["HSE06 single point with band energies, 3 runs (20 atoms, 60 k-points, spin-polarised): from 2.7 min (bands at 7 k-points) to 3.0 min (bands at 13 k-points) on 32 vCPUs (AMD EPYC), summing to 8.4 min.", "PBEsol+U single point, 6 runs (20 atoms, 12 k-points, spin-polarised): 9 to 19 s each on 4 vCPUs (AMD EPYC), summing to 82 s.", "PBEsol+U search for the lowest filling of the orbitals (20 atoms, 12 k-points, spin-polarised, light settings): 39 s on 4 vCPUs (AMD EPYC).", "Together these used 4.6 vCPU-hours."]}}